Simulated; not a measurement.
{"formula": "PrPtSn", "space_group": "Pnma", "property": "relaxed structure and formation energy", "method": {"name": "r²SCAN", "program": "our DFT code", "known_error": "On compounds of trivalent lanthanides with 4f in the core in our tests, it missed measured volumes by 1.5% and five formation enthalpies by 0.1 eV per atom on average. Its competing phases and elements may have used any of our builds. Put on one zero, their energies agreed within 0.13 meV per atom in nine of ten, but about one magnetic run in fifty ended in another state."}, "notes": ["A learned potential took the relaxation's first steps, and DFT finished it. No distortion of lower symmetry was looked for, except any that an order of spins or orbitals brings, so the crystal may be unstable against one.", "The values with spin–orbit coupling rest on a further run, with no atom moved. All the others leave it out. In our tests on six compounds, our DFT code and VASP differed by 0.01 eV per atom on average in the coupling's effect on the formation energy. The coupling's change in the states at the Fermi level is from a coarse mesh of k-points, which in our tests left it up to 0.06 per eV per atom off.", "The hull is built from a list of measured and predicted phases of these elements, in the same method. Most of those were relaxed by a learned potential and then loosely by DFT, which in a few left the potential's cell as it was.", "The states at the Fermi level are averaged over about 0.1 eV.", "The formation energy is relative to double hcp Pr, fcc Pt and grey Sn.", "Pr is calculated as trivalent, with its 4f electrons held in the core, so their moment and levels are left out. Its PAW file is pslibrary's, regenerated with an added f projector that was set by agreement with VASP.", "Holding 4f in the core leaves false steps in formation energy from one lanthanide to the next. The energy above the hull mostly cancels these steps. r²SCAN puts grey tin, the reference for Sn, about 0.1 eV per atom too far below white tin, the metal (against the real difference in Mehl et al., arXiv:2010.07168). So a metal's formation energy can be about 0.1 eV too high for each Sn atom, as our fit to measured intermetallics also finds, with a wide scatter. That changes its energy above the hull only where elemental Sn is a competing phase. A frozen 4f shell overstates the lanthanides' contraction.", "Its values with spin–orbit coupling are our DFT code's without it, plus the changes that VASP finds in r²SCAN, since our DFT code can't add it with our PAW files that hold 4f electrons in the core."], "structure": {"cell": {"a": 7.531, "b": 4.648, "c": 8.08}, "sites": [["Pr", "4c", 0.0132, 0.25, 0.1951], ["Pt", "4c", 0.2927, 0.25, 0.9093], ["Sn", "4c", 0.1761, 0.25, 0.5842]], "relaxed_in": "r²SCAN", "before_relaxation": {"source": "a calculated one from the Materials Project", "space_group": "Pnma", "cell": {"a": 7.529, "b": 4.65, "c": 8.078}, "sites": [["Pr", "4c", 0.0136, 0.25, 0.1949], ["Pt", "4c", 0.2923, 0.25, 0.9089], ["Sn", "4c", 0.1762, 0.25, 0.5838]]}}, "values": {"formation_energy_eV_per_atom": -1.123, "energy_above_hull_meV_per_atom": 0, "band_gap_eV": 0.0, "states_at_fermi_level_per_eV_per_atom": 0.52, "unenhanced_sommerfeld_coefficient_mJ_per_K2_per_mol_of_atoms": 1.23, "density_g_per_cm3": 10.68, "volume_Å3_per_atom": 23.57, "magnetic_order_without_4f_moments": "none", "formation_energy_with_spin_orbit_eV_per_atom": -1.105, "band_gap_with_spin_orbit_eV": 0.0, "states_at_fermi_level_with_spin_orbit_per_eV_per_atom": 0.55, "dimensions_of_bonding": 3, "is_polar": false, "nearest_neighbours_Å": {"Pt–Sn": 2.73, "Pr–Pt": 3.12}, "neighbours": {"Pr": "6 Pt at 3.12 to 3.60 Å, 6 Sn at 3.26 to 3.42 Å and 4 Pr (2 at 3.87 and 2 at 3.92 Å)", "Pt": "4 Sn (2 at 2.73, 1 at 2.77 and 1 at 2.89 Å) and 6 Pr at 3.12 to 3.60 Å", "Sn": "4 Pt (2 at 2.73, 1 at 2.77 and 1 at 2.89 Å) and 6 Pr at 3.26 to 3.42 Å"}, "shortest_distances_of_other_pairs_Å": {"Sn–Sn": 3.78}, "lowest_mixture_of_other_formulas": [{"formula": "Pr2Pt2Sn", "space_group": "Immm", "share_of_atoms": 0.5, "formation_energy_eV_per_atom": -1.103, "structure_is_by_analogy": true}, {"formula": "Pr3Pt4Sn6", "space_group": "Pnma", "share_of_atoms": 0.433, "formation_energy_eV_per_atom": -0.943, "structure_is_from": "OQMD"}, {"formula": "PrSn", "space_group": "Cmcm", "share_of_atoms": 0.067, "formation_energy_eV_per_atom": -0.905, "structure_is_by_analogy": true}], "energy_above_that_mixture_meV_per_atom": -102}, "notes_on_the_results": {"notes": ["Another structure of this formula, one from the Materials Project in space group P-62m, lies 4 meV per atom above the crystal, which counts as a tie, and has nearly the same volume.", "The relaxed crystal is itself among the listed phases, one from the Materials Project, and the Materials Project or the COD lists a sample in its space group.", "No lower state came from starting with parallel or opposed spins."]}, "run_times": {"relaxation_and_ground_state": ["The learned potential PET-OMat, first guess at the structure, which DFT may not use (12 atoms): 7 s on 4 vCPUs (Intel Xeon).", "Our DFT code, r²SCAN single point, 7 runs (12 atoms): from 14 s (128 k-points, light settings) to 46 s (128 k-points, spin-polarised, light settings) on 4 vCPUs (AMD EPYC), summing to 3.4 min.", "Our DFT code, r²SCAN single point, 4 runs: from 12 s (12 atoms, 320 k-points) to 30 s (24 atoms, 64 k-points, spin-polarised, light settings) on 16 vCPUs (AMD EPYC), summing to 80 s.", "Our DFT code, r²SCAN relaxation (12 atoms, 144 k-points, 5 steps): 15 s on 16 vCPUs (AMD EPYC).", "Our DFT code, r²SCAN single point with band energies (12 atoms, 160 k-points, bands at 160 k-points): 14 s on 16 vCPUs (AMD EPYC)."]}}